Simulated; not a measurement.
{"formula": "Ta4FeRu3", "space_group": "I4/mmm", "property": "relaxed structure and formation energy", "method": {"name": "r²SCAN", "program": "our DFT code", "known_error": "On magnetic metals in our tests, it missed measured formation enthalpies by 0.08 eV per atom and volumes by 2% on average. Its competing phases and elements may have used any of our builds. Put on one zero, their energies agreed within 0.13 meV per atom in nine of ten, but about one magnetic run in fifty ended in another state."}, "notes": ["A learned potential took the relaxation's first steps, and DFT finished it. No distortion of lower symmetry was looked for, except any that an order of spins or orbitals brings, so the crystal may be unstable against one.", "The values with spin–orbit coupling rest on a further run, with no atom moved and the spins started along c. All the others leave it out. In our tests on six compounds, our DFT code and VASP differed by 0.01 eV per atom on average in the coupling's effect on the formation energy.", "The hull is built from a list of measured and predicted phases of these elements, in the same method. Most of those were relaxed by a learned potential and then loosely by DFT, which in a few left the potential's cell as it was.", "In our tests the cohesive energies of 22 transition metals missed by 0.4 eV per atom on average, and a compound carries its elements' errors in proportion.", "The states at the Fermi level are averaged over about 0.1 eV.", "A label such as Ru1 counts that element's sites, in the structure's order.", "The formation energy is relative to bcc Ta, ferromagnetic bcc Fe and hcp Ru.", "Our list of phases has no other structure of this formula, so none was compared.", "r²SCAN puts the magnetic metals Cr, Fe and Co too low in energy beside many of their compounds, so one that has been made can seem unstable, most of all where that element is among its competing phases. In our tests, the formation energies of CoSb, Co₂P, Zr₂Co, HfCo₂, FeGe, FeSi and Cr₃Si lay about 0.1 to 0.2 eV per atom above measured ones, but those of Pt's alloys with Cr or Fe (CrPt₃, FePt, FePt₃ and Fe₃Pt) lay about as far below.", "A non-collinear magnetic order, of which none was calculated, may be lower.", "r²SCAN can give a metal moments that are too large, or that the real one lacks, and can choose the wrong order."], "caution": "Some of these results are doubtful; see the notes after them.", "values": {"formation_energy_eV_per_atom": -0.306, "energy_above_hull_meV_per_atom": 44, "cohesive_energy_eV_per_atom": 7.23, "band_gap_eV": 0.0, "states_at_fermi_level_per_eV_per_atom": 0.66, "unenhanced_sommerfeld_coefficient_mJ_per_K2_per_mol_of_atoms": 1.56, "density_g_per_cm3": 14.55, "volume_Å3_per_atom": 15.45, "magnetic_order": "ferromagnetic", "kind_of_order_is_decided_in_this_method": false, "net_moment_μB_per_formula_unit": 2.38, "formation_energy_with_spin_orbit_eV_per_atom": -0.318, "band_gap_with_spin_orbit_eV": 0.0, "states_at_fermi_level_with_spin_orbit_per_eV_per_atom": 0.68, "dimensions_of_bonding": 3, "is_polar": false, "nearest_neighbours_Å": {"Ta–Fe": 2.69, "Ta–Ru": 2.69}, "neighbours": {"Ta": "2 Fe at 2.69 Å, 6 Ru (2 at 2.69, 2 at 2.73 and 2 at 2.75 Å) and 6 Ta (1 at 3.08, 4 at 3.13 and 1 at 3.25 Å)", "Fe": "8 Ta at 2.69 Å and 6 Ru (4 at 3.13 and 2 at 3.18 Å)", "Ru1": "8 Ta at 2.69 Å, 4 Fe at 3.13 Å and 2 Ru at 3.14 Å", "Ru2": "8 Ta (4 at 2.73 and 4 at 2.75 Å), 5 Ru (4 at 3.13 and 1 at 3.14 Å) and 1 Fe at 3.18 Å"}, "lowest_mixture_of_other_formulas": [{"formula": "TaRu", "space_group": "P2/m", "share_of_atoms": 0.688, "formation_energy_eV_per_atom": -0.429, "structure_is_from": "our own calculations"}, {"formula": "TaFe2", "space_group": "P6_3/mmc", "share_of_atoms": 0.188, "formation_energy_eV_per_atom": -0.083, "structure_is_from": "the Materials Project"}, {"formula": "Ta3Ru", "space_group": "P4/mmm", "share_of_atoms": 0.125, "formation_energy_eV_per_atom": -0.313, "structure_is_from": "Alexandria"}], "energy_above_that_mixture_meV_per_atom": 44}, "structure": {"cell": {"a": 4.421, "c": 12.651}, "sites": [["Ta", "8g", 0, 0.5, 0.1216], ["Fe", "2a", 0, 0, 0], ["Ru", "2b", 0, 0, 0.5], ["Ru", "4e", 0, 0, 0.2514]], "relaxed_in": "r²SCAN", "before_relaxation": {"source": "a calculated one from the Alexandria database", "space_group": "I4/mmm", "cell": {"a": 4.437, "c": 12.786}, "sites": [["Ta", "8g", 0, 0.5, 0.1214], ["Fe", "2a", 0, 0, 0], ["Ru", "2b", 0, 0, 0.5], ["Ru", "4e", 0, 0, 0.25]]}}, "notes_on_the_results": {"notes": ["The magnetic order is undecided, since the lowest states are too close to rank with confidence."]}, "run_times": {"relaxation_and_ground_state": ["The learned potential PET-OMat, first guess at the structure, which DFT may not use (8 atoms): 7 s on 4 vCPUs (Intel Xeon).", "Our DFT code, r²SCAN single point, 8 runs: from 8 s (8 atoms, 400 k-points, light settings) to 43 s (16 atoms, 144 k-points, spin-polarised, light settings) on 4 vCPUs (AMD EPYC), summing to 2.4 min.", "Our DFT code, r²SCAN single point, 9 runs (spin-polarised): from 10 s (16 atoms, 196 k-points, light settings) to 3.3 min (32 atoms, 256 k-points) on 16 vCPUs (AMD EPYC), summing to 6.7 min.", "Our DFT code, r²SCAN relaxation, 5 runs (spin-polarised): from 10 s (8 atoms, 800 k-points, 4 steps) to 2.6 min (32 atoms, 96 k-points, 5 steps) on 16 vCPUs (AMD EPYC), summing to 3.9 min.", "Our DFT code, r²SCAN single point with band energies (8 atoms, 1,024 k-points, bands at 172 k-points, spin-polarised): 23 s on 16 vCPUs (AMD EPYC).", "Our DFT code, r²SCAN single point with density of states (8 atoms, 147 k-points, 1,176-point k-mesh for the density of states, spin-polarised): 13 s on 16 vCPUs (AMD EPYC).", "Our DFT code, r²SCAN+SOC single point with density of states (8 atoms, 147 k-points, 1,176-point k-mesh for the density of states): 23 s on 16 vCPUs (AMD EPYC).", "Together these used 3.2 vCPU-hours."]}}